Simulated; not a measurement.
{"formula": "CaPdZn3", "space_group": "Cmcm", "property": "orbital make-up of the electronic states", "method": {"name": "r²SCAN, with Löwdin's projections of the states", "program": "our DFT code", "known_error": "In our tests on 61 crystals, our DFT code and VASP agreed within 0.05 eV on a centre and 1 point on a share nine times in ten, but another choice of orbitals often changes a share by 10 to 60% of itself, and typically moves a centre by 0.1 eV, or by 0.3 for an early metal's d and 0.7 for a metal's p."}, "notes": ["Our DFT code projects the states on free atoms' orbitals, made orthogonal by Löwdin's method, and our own script averages over energy, so counts and shares are approximate.", "A shell's centre is the mean energy of the middle 80% of its filled states, over all its element's atoms, and its marks are the means around their 10% and 90% points. Its count includes its share of the bonds, so a formally empty shell has one too.", "In our tests against measurement (in arXiv:1505.05245 and arXiv:2007.11150), r²SCAN put the d states of Zn and Cd 1.6 to 3.2 eV too high.", "Energies are from the Fermi level, and states are counted down to −12 eV, or −17 for Zn 3d. A shell may have gaps between its marks, so its centre is a mean and needn't be a level. Weight in a distant band can pull a mark far out, and the centre too.", "Densities of states are of both spins, and are converged to about 5%, except beside narrow peaks and in dips. Those at the Fermi level are averaged over about 0.1 eV, so beside a steep edge they take in its tail.", "The empty d shell of Ca is projected on for the shares, and not for the counts.", "The d shell of Ca is wide enough to take in part of the neighbours' states, so its weight at the Fermi level can be too high."], "caution": "Some of these results are doubtful; see the notes after them.", "structure": {"cell": {"a": 6.345, "b": 10.241, "c": 5.739}, "sites": [["Ca", "4c", 0, 0.2295, 0.25], ["Pd", "4c", 0, 0.9018, 0.25], ["Zn", "4c", 0, 0.6615, 0.25], ["Zn", "8e", 0.2891, 0, 0]], "relaxed_in": "r²SCAN", "starting_structure": "a calculated one from the Alexandria database"}, "values": {"filled_shells": {"Pd 4d": {"electrons_per_atom": 9.6, "centre_eV": -3.11, "lower_mark_eV": -4.5, "upper_mark_eV": -2.2}, "Zn 3d": {"electrons_per_atom": 10.0, "centre_eV": -7.46, "lower_mark_eV": -8.0, "upper_mark_eV": -7.0}}, "states_at_the_fermi_level_per_eV_per_atom": 0.41, "mean_states_per_eV_per_atom_in_ranges_from_the_fermi_level": {"−1.5 to 0 eV": 0.34, "−0.3 to 0 eV": 0.35, "0 to 0.3 eV": 0.48, "0 to 1.5 eV": 0.42}, "shares_at_the_fermi_level_percent": {"Ca 3d": 24, "Pd 4d": 7, "Zn 3d": 1, "the rest": 68}, "states_at_the_fermi_level_per_eV_per_atom_of_its_element": {"Ca 3d": 0.5, "Pd 4d": 0.13, "Zn 3d": 0.007}}, "ground_state": {"method": "r²SCAN", "program": "our DFT code", "energy_above_hull_meV_per_atom": 60, "magnetic_order": "none"}, "notes_on_the_results": {"notes": ["Within 1.5 eV of the Fermi level the density of states, per eV and atom and averaged over about 0.1 eV, is highest (0.51) at +0.55 eV. It stays above half of that from −0.97 to +1.28 eV. Within 1.5 eV of the Fermi level it is lowest (0.19) at −1.05 eV.", "The rest of the states lies in shells that aren't named, such as most elements' outer s, or in no orbital, as between the atoms. At the Fermi level it is so large that the named shells are a poor description. Most metals' empty p shells aren't projected on, so their neighbours' counts and shares take in part of that weight."]}, "run_times": {"this_property": ["Our DFT code, r²SCAN single point with density of states, 2 runs (10 atoms, 294 k-points, 12×12×12 k-mesh for the density of states): 23 to 35 s each on 16 vCPUs.", "Of these, the runs added for the analysis of the shells (methods run: r²SCAN) used 6.1 vCPU-minutes.", "Of these, the runs added for the analysis of the Fermi level (methods run: r²SCAN) used 9.3 vCPU-minutes.", "A calculation may also rest on runs that weren't added for it."]}}